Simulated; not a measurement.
{"formula": "Sr2TbAlSe5", "space_group": "Cmc2_1", "property": "point defect", "of": {"defect": "Tb vacancy"}, "method": {"name": "HSE06 supercell at one k-point, with the atoms held where r²SCAN+rVV10 left them after a search in PBEsol, and corrected for its size", "program": "VASP 6.6.1, with our DFT code for the band gap and the permittivities, and pydefect 0.10.1 for the correction", "known_error": "This sort of defect wasn't checked systematically, but donors' levels deeper than 0.1 eV were 0.3 eV from measured ones on average, and anion vacancies' 0.5 eV; it binds localised holes less deeply than our study in r²SCAN, by up to 2 eV in the widest gaps."}, "notes": ["Charges from +3 to −3 were calculated, in a supercell of 54 atoms whose images lie 11.0 Å apart. There, at one mean-value k-point, away from Γ, VASP relaxed 54 defect structures with PBEsol, and then, with r²SCAN+rVV10, the best at each charge that the defect held. A relaxation stops, often at its first step in the second functional, once it is predicted to gain under 4 meV more in the first or 8 meV in the second, and that gain is counted. One that runs out of steps may have up to 50 meV left. The size correction (after Kumagai and Oba) uses a static permittivity of 12.5 to 13.1 by axis.", "The remaining notes are on the crystal's structure and ground state.", "Tb is calculated as trivalent, with its 4f electrons held in the core, so their moment and levels are left out. Its PAW file is pslibrary's, regenerated with an added f projector that was set by agreement with VASP.", "The gap in r²SCAN+rVV10 is usually too narrow, but the 4f levels that are left out, above all Pr's and Tb's, can really lie inside a wide gap, and make the real one narrower still."], "caution": "Some of these results are doubtful; see the notes after them.", "values": {"host_band_gap_eV": 2.46, "stable_charges": null, "transition_levels": [{"charges": "+3/+1", "above_valence_band_eV": null, "below_conduction_band_eV": null}, {"charges": "+1/-1", "above_valence_band_eV": null, "below_conduction_band_eV": null}, {"charges": "-1/-3", "above_valence_band_eV": 1.32, "below_conduction_band_eV": 1.14}]}, "structure": {"cell": {"a": 4.088, "b": 18.367, "c": 12.823}, "sites": [["Sr", "4a", 0, 0.1168, 0], ["Sr", "4a", 0, 0.1248, 0.3561], ["Tb", "4a", 0, 0.2064, 0.655], ["Al", "4a", 0, 0.4425, 0.2549], ["Se", "4a", 0, 0.0423, 0.6505], ["Se", "4a", 0, 0.2941, 0.0053], ["Se", "4a", 0, 0.3166, 0.3137], ["Se", "4a", 0, 0.356, 0.6761], ["Se", "4a", 0, 0.4975, 0.9148]], "relaxed_in": "r²SCAN+rVV10", "starting_structure": "a calculated one from the Alexandria database"}, "ground_state": {"method": "r²SCAN+rVV10", "program": "our DFT code", "energy_above_hull_meV_per_atom": 8, "magnetic_order_without_4f_moments": "none"}, "notes_on_the_results": {"notes": ["VASP then ran HSE06 on seven of the defect's structures and on the perfect cell, with the atoms held. Those are the states that were stable in r²SCAN or might become so, and the hybrid hasn't tested any other charge. The valence-band top is the perfect cell's highest level, moved by r²SCAN's step from its k-point to the true top, and the gap of 2.5 eV is HSE06's by our DFT code. The 4f electrons of Tb are held in the core, so any band edge, level or trapping that they would bring is left out.", "As the Fermi level rises through the gap, the defect's charge seems to go from +3 to +1, then −1, then −3. (+3/+1) isn't settled, and came out 0.26 eV above the valence-band top and 2.20 eV below the conduction-band bottom. It takes more than one electron at once, but there the charge +2 lies 0.06 eV higher, so near that a negative U isn't shown. (+1/−1) isn't settled: at a charge of 0, its hole might trap itself in so polar a crystal, and no distortion that would trap it was calculated. Whatever that state's energy, the charges +1 and −1 cross 0.95 eV above the valence-band top and 1.51 eV below the conduction-band bottom, so the acceptor level is at least that deep. The charge of +1 may not be stable at all, since the state at a charge of 0 may lie lower. (−1/−3) lies 1.32 eV above the valence-band top and 1.14 eV below the conduction-band bottom. It takes more than one electron at once (negative U), and there the charge −2 lies 0.22 eV higher.", "Counting from the valence-band top, the study from r²SCAN+rVV10's energies, in the same gap, has (+3/+2) at 0.23 eV; (+2/+1) at 0.23 eV; (+1/−2) unsettled at 0.94 eV; (−2/−3) at 1.47 eV. That study's energy at a charge of −2 isn't plain r²SCAN's, whose self-interaction tends to spread a carrier. The trapped hole's energy is taken from its orbital, as calculated in the same structure without that carrier.", "At a charge of −3, its 6 nearest Se (at first 2.76 to 3.01 Å away) move by 0.1 to 0.6 Å outwards. At a charge of −1, one Se atom nearby moves 1.5 Å towards the site, and then has 1 Se at 2.40 Å, 1 Al at 2.47 Å and 1 Tb at 2.91 Å. At a charge of +1, one Se atom nearby moves 2.3 Å, into the empty site, and then has 2 Se at 2.39 to 2.42 Å. At a charge of +3, one Se atom nearby moves 3.2 Å, into the empty site, and then has 4 Se at 2.41 to 2.85 Å.", "With self-interaction taken out, the study in r²SCAN traps a hole 1.47 eV from the valence-band top, at a charge of −2. Methods can differ by half an eV or more on such a carrier, even on one structure.", "At a charge of +3 at least one starting structure didn't settle, or rearranged the whole cell, and is left out. At a charge of −1 or above, the vacancy's holes can bond the anions around it in many ways. So further starting structures brought those anions together, or moved one towards the empty site. The most promising new structures, if any, were also relaxed in r²SCAN+rVV10, and count where it finds them clearly lower. A still lower one isn't ruled out. That near the valence-band top, and at so high a charge, (+3/+1) may not lie in the gap at all, given the error of the correction for the cell's size.", "At a charge of +3 it has in effect become Se on Tb's site beside a vacancy of Se. No barrier to that change was calculated, so a plain vacancy may persist, with other levels. Only the nearest neighbours are listed, so longer bonds may be left out.", "HSE06 often makes so wide a gap too narrow, by a few tenths of an eV or, in the widest, by over 2 eV, so levels may lie further from one edge or both than is given, and one just inside the true gap may be missed."]}, "run_times": {"this_property": ["Our DFT code, r²SCAN single point, 2 runs (18 atoms): 32 s (20 k-points) and 84 s (80 k-points) on 4 vCPUs (Intel Xeon).", "Our DFT code, r²SCAN single point with band energies (18 atoms, 20 k-points, bands at 48 k-points): 29 s on 16 vCPUs (Intel Xeon).", "Our DFT code, r²SCAN single point with band energies, 2 runs (18 atoms): 26 s (20 k-points, bands at 9 k-points) and 61 s (81 k-points, bands at 4 k-points) on 4 vCPUs (Intel Xeon).", "Our DFT code, HSE06 single point (18 atoms, 20 k-points): 3.3 min on 16 vCPUs (Intel Xeon).", "Our DFT code, r²SCAN DFPT Γ-point phonons, permittivity and Born charges with their ground state (18 atoms, 40 k-points, 384-point k-mesh for the field's response in a reduced basis): 40 min on 16 vCPUs (Intel Xeon).", "pydefect, finite-size charge corrections, 78 runs: 2 to 5 s each on 4 vCPUs, summing to 3.6 min.", "Its runs, timed or not, include those on the perfect crystal, and the semilocal search for the defect's structures."]}}